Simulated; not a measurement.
{"material": "Fm-3m TaC(100) on Im-3m Fe(100)", "family": "joints between two conductors", "design": {"substrate": "Fe", "film": "TaC", "fit": 1}, "method": "One abrupt interface between two stoichiometric slabs in vacuum, at 0 K, with the film strained to the substrate. Indices are on the axes of each space group's standard setting. Each crystal was relaxed beforehand in r²SCAN+rVV10 in VASP. The learned potential PET-MAD ranked its faces and endings, and with D3 chose the arrangement, and but for magnetic metals and some other magnets set the film's thinning and inner displacements and each slab's far face, which DFT holds as they are. r²SCAN+rVV10 in our DFT code (PAW, 480 eV, dipole correction) relaxed up to 6 Å on each side of the interface, and the same atoms of each slab alone, for up to three pairs of endings. The values are those of the pair with the highest work of separation less the cost of its two cuts, which is the potential's less what the bare slabs gain in DFT.", "check_against_measurements": {"summary": "The works were compared with published values for 30 pairs. The 6 pairs of solid elements, whose values rest on estimated surface energies, were 0.27 J/m² off (root mean square), but the 24 of a metal on a carbide, nitride or boride, mostly measured as liquid drops and then raised by 28% (the median by which the solid metals' calculated surface energies exceed their liquids' measured surface tensions), were 1.3 J/m² too high on average, and their differences hardly beat predicting none (1.15 against 1.26 J/m²). The work functions of 41 faces, nearly all of elements, were 0.31 eV off, and 0.11 eV too low on average. Works between other compounds, and the distance, are unchecked. About a fifth of the library was added after this comparison: most of its magnets, ordered alloys and semimetals, every crystal of over 24 atoms, and those with Pr, Nd or a noble gas.", "properties": {"work of separation": {"bar": "missed, with an error in a change of 1.18 J/m², against a bar of 0.45 and 1.44 for predicting no change", "least_change_taken_as_resolved": "1.45 J/m²"}, "contact potential": {"bar": "missed, with an error in a change of 0.41 eV, against a bar of 0.30 and 0.82 for predicting no change", "least_change_taken_as_resolved": "0.45 eV"}}}, "warnings": ["Nothing tests how far the two crystals would react in time, or whether this interface could be grown. Other faces, endings or oxygen contents can give very different values."], "substrate": {"formula": "Fe", "space_group": "Im-3m", "lattice_lengths_A": [2.855, 2.855, 2.855], "face": "(100)", "cells_in_the_ending": 1, "outer_planes_before_relaxing": "Fe, Fe at 1.4 Å, Fe at 2.9 Å", "bare_work_function_eV": 3.82}, "film": {"formula": "TaC", "space_group": "Fm-3m", "lattice_lengths_A": [4.455, 4.455, 4.455], "face": "(100)", "cells_in_the_ending": 1, "outer_planes_before_relaxing": "TaC, TaC at 2.2 Å", "on_the_relaxed_bare_face": "each element's outermost atom lies at a depth of 0.0 Å for C and 0.2 Å for Ta", "note": "The lattice lengths are the unstrained crystal's, and the bare levels the strained film's.", "bare_work_function_eV": 3.73}, "fit": "4 cells of TaC(100) on 5 of Fe(100), with [01-1] along [02-1], in 40.8 Å² and 93 atoms; the film is strained by +1.3% and +1.3% in the plane and −0.1% along its normal", "values": {"work_of_separation_J_per_m2": 2.89, "shortest_distance_across_A": 2.0, "contact_potential_eV": -0.1}, "standard_errors": {}, "definitions": {"work_of_separation_J_per_m2": "The energy to part the interface into two relaxed slabs, with the film still strained.", "shortest_distance_across_A": "The shortest distance between an atom of the substrate and one of the film.", "contact_potential_eV": "The film's work function less the substrate's, on the bare faces that join."}, "search": ["the learned potential PET-MAD, with D3's dispersion, relaxed 32 placings, and has a work of separation of 4.77 J/m² for this one", "TaC ends, before relaxing and in one cell of its face, in TaC, TaC at 2.2 Å", "the potential has no spin, and was given Cr in place of Fe", "in the search, ferromagnetic Fe kept its bulk's structure throughout"], "other_endings": [], "bonding": "shortest distance across 2.00 Å (C–Fe, the film's atom first); contacts within 1.17 times their covalent radii and 0.7 Å of both atoms' shortest: C–Fe 24.5 per nm² at 2.00–2.30 Å, Ta–Fe 19.6 per nm² at 2.49–2.81 Å", "structure": {"cell_A": [[2.855, 5.71, 0.0], [-5.71, 2.855, 0.0], [0.0, 0.0, 38.4]], "symbols": "Fe Fe Fe Fe Fe Fe Fe Fe Fe Fe Fe Fe Fe Fe Fe Fe Fe Fe Fe Fe Fe Fe Fe Fe Fe Fe Fe Fe Fe Fe Fe Fe Fe Fe Fe Fe Fe Fe Fe Fe Fe Fe Fe Fe Fe Ta C Ta C Ta C Ta C Ta C Ta C Ta C Ta C Ta C Ta C Ta C Ta C Ta C Ta C Ta C Ta C Ta C Ta C Ta C Ta C Ta C Ta C Ta C Ta C", "substrate_atoms": 45, "positions_from_the_learned_potential_A": [[-2.86, 2.86, 6.91], [-1.43, 4.28, 8.34], [-2.86, 2.86, 9.77], [-1.43, 4.28, 11.19], [-2.86, 2.86, 12.62], [-1.43, 4.28, 14.05], [-2.86, 2.86, 15.48], [-1.43, 4.28, 16.9], [-2.86, 2.86, 18.33], [-2.86, 5.71, 6.91], [-1.43, 7.14, 8.34], [-2.86, 5.71, 9.77], [-1.43, 7.14, 11.19], [-2.86, 5.71, 12.62], [-1.43, 7.14, 14.05], [-2.86, 5.71, 15.48], [-1.43, 7.14, 16.9], [-2.86, 5.71, 18.33], [0.0, 0.0, 6.91], [-4.28, 4.28, 8.34], [0.0, 0.0, 9.77], [-4.28, 4.28, 11.19], [0.0, 0.0, 12.62], [-4.28, 4.28, 14.05], [0.0, 0.0, 15.48], [-4.28, 4.28, 16.9], [0.0, 0.0, 18.33], [0.0, 2.86, 6.91], [1.43, 4.28, 8.34], [0.0, 2.86, 9.77], [1.43, 4.28, 11.19], [0.0, 2.86, 12.62], [1.43, 4.28, 14.05], [0.0, 2.86, 15.48], [1.43, 4.28, 16.9], [0.0, 2.86, 18.33], [0.0, 5.71, 6.91], [-1.43, 1.43, 8.34], [0.0, 5.71, 9.77], [-1.43, 1.43, 11.19], [0.0, 5.71, 12.62], [-1.43, 1.43, 14.05], [0.0, 5.71, 15.48], [-1.43, 1.43, 16.9], [0.0, 5.71, 18.33], [-0.0, 7.13, 31.28], [-3.57, 3.56, 31.49], [-2.15, 6.42, 29.15], [-0.01, 7.13, 29.22], [-0.01, 7.13, 26.98], [0.71, 4.99, 26.98], [-2.15, 6.41, 24.77], [-0.01, 7.13, 24.75], [-0.0, 7.13, 22.54], [-2.15, 6.42, 22.56], [-1.99, 6.54, 20.42], [0.0, 7.13, 20.11], [-1.43, 4.28, 31.28], [-2.14, 6.42, 31.49], [-3.57, 3.56, 29.15], [-1.43, 4.27, 29.22], [-1.43, 4.28, 26.98], [-0.72, 2.13, 26.98], [-3.57, 3.57, 24.77], [-1.43, 4.28, 24.76], [-1.43, 4.28, 22.63], [-3.58, 3.56, 22.56], [-3.7, 3.71, 20.42], [-1.42, 4.28, 18.99], [2.85, 5.71, 31.28], [-0.72, 2.13, 31.49], [0.71, 4.99, 29.15], [2.85, 5.7, 29.22], [2.85, 5.7, 26.98], [-2.15, 6.42, 26.98], [0.7, 4.99, 24.77], [2.85, 5.7, 24.79], [2.85, 5.7, 22.61], [0.71, 4.99, 22.56], [0.84, 4.84, 20.42], [-2.86, 8.56, 20.37], [1.42, 2.85, 31.28], [0.71, 4.99, 31.49], [-0.72, 2.13, 29.15], [1.42, 2.85, 29.22], [1.42, 2.85, 26.98], [-3.57, 3.56, 26.98], [-0.73, 2.14, 24.77], [1.42, 2.85, 24.75], [1.42, 2.85, 22.55], [-0.72, 2.13, 22.56], [-0.86, 2.01, 20.42], [1.42, 2.85, 20.1]], "relaxed_positions_A": [[-2.86, 2.86, 6.91], [-1.43, 4.28, 8.34], [-2.86, 2.86, 9.77], [-1.43, 4.28, 11.19], [-2.86, 2.86, 12.62], [-1.43, 4.28, 14.05], [-2.84, 2.83, 15.49], [-1.43, 4.28, 16.91], [-2.63, 2.69, 18.37], [-2.86, 5.71, 6.91], [-1.43, 7.14, 8.34], [-2.86, 5.71, 9.77], [-1.43, 7.14, 11.19], [-2.86, 5.71, 12.62], [-1.43, 7.13, 14.04], [-2.88, 5.69, 15.49], [-1.51, 7.15, 16.91], [-3.02, 5.48, 18.37], [0.0, 0.0, 6.91], [-4.28, 4.28, 8.34], [0.0, 0.0, 9.77], [-4.28, 4.28, 11.19], [0.0, 0.0, 12.62], [-4.28, 4.28, 14.04], [-0.0, -0.0, 15.45], [-4.3, 4.2, 16.91], [-0.0, -0.0, 18.36], [0.0, 2.86, 6.91], [1.43, 4.28, 8.34], [0.0, 2.86, 9.77], [1.43, 4.28, 11.19], [0.0, 2.86, 12.62], [1.42, 4.28, 14.04], [0.02, 2.87, 15.49], [1.44, 4.36, 16.91], [0.16, 3.08, 18.38], [0.0, 5.71, 6.91], [-1.43, 1.43, 8.34], [0.0, 5.71, 9.77], [-1.43, 1.43, 11.19], [0.0, 5.71, 12.62], [-1.43, 1.43, 14.04], [-0.02, 5.73, 15.49], [-1.35, 1.41, 16.91], [-0.23, 5.88, 18.38], [0.0, 7.14, 31.27], [-3.57, 3.57, 31.48], [-2.14, 6.42, 29.15], [-0.0, 7.13, 29.22], [-0.0, 7.14, 26.98], [0.71, 5.0, 26.98], [-2.13, 6.42, 24.73], [-0.0, 7.14, 24.76], [-0.0, 7.14, 22.52], [-2.14, 6.43, 22.55], [-2.04, 6.5, 20.43], [-0.0, 7.14, 20.12], [-1.43, 4.28, 31.27], [-2.14, 6.42, 31.48], [-3.57, 3.57, 29.15], [-1.43, 4.28, 29.22], [-1.43, 4.28, 26.98], [-0.72, 2.14, 26.98], [-3.56, 3.58, 24.73], [-1.43, 4.28, 24.75], [-1.43, 4.28, 22.56], [-3.58, 3.57, 22.55], [-3.65, 3.67, 20.43], [-1.43, 4.28, 19.21], [2.86, 5.71, 31.27], [-0.71, 2.14, 31.48], [0.71, 4.99, 29.15], [2.85, 5.71, 29.22], [2.85, 5.71, 26.98], [-2.14, 6.42, 26.98], [0.71, 4.98, 24.73], [2.85, 5.71, 24.78], [2.85, 5.71, 22.59], [0.72, 5.0, 22.55], [0.79, 4.89, 20.43], [-2.86, 8.56, 20.36], [1.43, 2.86, 31.27], [0.71, 4.99, 31.48], [-0.72, 2.14, 29.15], [1.43, 2.85, 29.22], [1.43, 2.85, 26.98], [-3.57, 3.57, 26.98], [-0.73, 2.15, 24.73], [1.43, 2.85, 24.76], [1.43, 2.85, 22.52], [-0.71, 2.13, 22.55], [-0.82, 2.06, 20.43], [1.43, 2.85, 20.12]], "largest_force_eV_per_A": 0.023}, "run_times": ["structure search with the learned potential PET-MAD and D3 (93 atoms): 114 s on 16 vCPUs (Intel Xeon).", "r²SCAN+rVV10 relaxation of a slab in our DFT code, 3 runs (45 to 93 atoms): 88 to 1,920 s each on 16 vCPUs (AMD EPYC, Intel Xeon).", "r²SCAN+rVV10 single point of a slab in our DFT code (93 atoms): 380 s on 60 vCPUs (AMD EPYC).", "r²SCAN+rVV10 single point of a slab in our DFT code, 2 runs (45 to 48 atoms): 43 to 81 s each on 16 vCPUs (AMD EPYC, Intel Xeon).", "r²SCAN+rVV10 single point of a slab in our DFT code, with no result as it stopped with an error, 2 runs: 451 to 862 s each on 16 vCPUs (Intel Xeon)."]}